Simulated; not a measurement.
{"formula": "Li4RuTcO6", "space_group": "C2", "property": "magnetic ordering temperature, exchange couplings and magnons", "method": {"name": "r²SCAN linear response, with a classical Monte Carlo", "program": "The DFT code and UppASD 6.0.2"}, "notes": ["These values belong to the calculated collinear order, which may well not be the real one, and another order would have others.", "The spins are turned slightly, with all the electrons free to relax, and the energy is mapped on E = −Σ J e·e over pairs of unit vectors, so a positive J favours parallel spins.", "The model leaves out anisotropy, which can hold a collinear order against a small gain.", "The Curie–Weiss temperature is much rougher than an ordering temperature, and can have the wrong sign where couplings compete.", "A coupling's neighbours are the number of such pairs that an atom of its first site has, on average.", "An element's sites are numbered as they come in the structure.", "The remaining notes are on the crystal's structure and ground state.", "r²SCAN can choose the wrong magnetic order, or give one to a crystal that really has none."], "caution": "Some of these results are doubtful; see the notes after them.", "values": {"neel_temperature_K": null, "mean_field_temperature_K": null, "curie_weiss_temperature_K": -224, "model_keeps_the_order": false, "magnon_bandwidth_meV": null, "mean_spins_with_what_they_induce_μB": {"Ru": 1.12, "Tc": 2.1}, "chief_couplings": [{"pair": "Ru–Tc", "distance_Å": 2.57, "neighbours": 1, "spins": "opposed", "J_meV": -95.6}, {"pair": "Ru–Tc", "distance_Å": 3.05, "neighbours": 1, "spins": "parallel", "J_meV": 8.5}, {"pair": "Ru–Tc", "distance_Å": 3.05, "neighbours": 1, "spins": "opposed", "J_meV": 0.6}, {"pair": "Ru–Tc", "distance_Å": 5.8, "neighbours": 1, "spins": "opposed", "J_meV": -0.29}, {"pair": "Ru–Tc", "distance_Å": 5.8, "neighbours": 1, "spins": "opposed", "J_meV": -0.13}, {"pair": "Tc–Tc", "distance_Å": 4.93, "neighbours": 4, "spins": "half opposed", "J_meV": 4.1}]}, "structure": {"cell": {"a": 5.156, "b": 8.41, "c": 5.201, "beta": 110.01}, "sites": [["Li", "2a", 0, 0, 0], ["Li", "2a", 0, 0.3312, 0], ["Li", "2a", 0, 0.6603, 0], ["Li", "2b", 0, 0.4973, 0.5], ["Ru", "2b", 0, 0.1505, 0.5], ["Tc", "2b", 0, 0.8448, 0.5], ["O", "4c", 0.2447, 0.6699, 0.7242], ["O", "4c", 0.25, 0.4959, 0.2389], ["O", "4c", 0.251, 0.3243, 0.7248]], "relaxed_in": "r²SCAN", "starting_structure": "a calculated one from the Open Quantum Materials Database"}, "ground_state": {"method": "r²SCAN", "program": "dft", "energy_above_hull_meV_per_atom": 6, "magnetic_order": "antiferromagnetic"}, "notes_on_the_results": {"notes": ["In this calculation it is an insulator. The moment on O3 (0.15 μB) counts as induced, and not as a spin. Induced moments are by Hirshfeld's partitioning.", "All of one atom's couplings add up to: Ru +105, Tc +101 meV. In such a sum each counts as positive where it favours this order. The model fades them out between 7 and 14 Å, and each sum is of the faded ones, though the chief couplings are given whole. Pairs that the crystal's symmetry relates have different couplings in this order, which no Heisenberg model on a rigid lattice would give. The couplings are therefore averaged for all but the magnons, and then add up to: Ru +95.8, Tc +95.0 meV. In the model, parallel spins lie 86 meV per spin above this order, with the structure held.", "Cooled in UppASD, the model ends in a spiral or canted state, 1.4 meV per spin below this order. That gain is 2.8% of the cooled state's energy. In that state the Ru–Tc pairs at 3.05 Å that are opposed in this order have a mean cosine of +0.61, and the Tc–Tc pairs at 4.93 Å that are parallel in this order have a mean cosine of −0.56.", "In a classical Monte Carlo (UppASD) the cooled state orders at 14 K, against 381 K in mean field. Since that state isn't the collinear order that was calculated, neither of its temperatures is given as a value.", "The response is on a k-mesh of 144 points, with a smearing of 0.05 eV.", "With the same couplings, quantum spins that all had one S would have mean-field and Curie–Weiss temperatures (S + 1)/S times as large as these classical ones. But the model's moments differ in size, and if the real spins do too, no such factor holds.", "The remaining notes are on the crystal's structure and ground state.", "In its magnetic order, a distortion strains the crystal by up to 0.3% and shifts atoms by up to 0.03 Å, which is averaged out in the structure that is given.", "Without a U, the gap in r²SCAN of a compound with moments on an open d shell can be several times too narrow.", "The ground state leaves out spin–orbit coupling, which is strong on Ru, and can change or remove the moments, and with them the order and any gap."]}, "run_times": {"this_property": ["r²SCAN single point (24 atoms, 84 k-points, spin-polarised, light settings): 50 s on 16 vCPUs (Intel Xeon).", "r²SCAN single point with exchange couplings (24 atoms, 144 k-points, spin-polarised): 3.3 min on 16 vCPUs (Intel Xeon).", "UppASD, classical Heisenberg Monte Carlo temperature scan with the model's ground state and spin waves (4 spins and 426 couplings per cell, supercells of some thousands of spins): 3.5 min on 2 vCPUs (AMD EPYC).", "Together these used 73 vCPU-minutes."]}}